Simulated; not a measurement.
{"formula": "Y2Pt2Ga", "space_group": "C2/c", "property": "electric field gradients and quadrupole couplings", "method": {"name": "r²SCAN", "program": "dft", "known_error": "These runs use's own PAW data, which differ from the ground state's."}, "notes": ["The gradients are for atoms at rest. Vzz is the tensor's principal value of largest size. A coupling is the size of eQVzz/h, for the isotope's tabulated quadrupole moment Q (Stone, IAEA, INDC(NDS)-0833, 2021).", "Spin–orbit coupling is left out, which can move the gradients at and beside Pt. In our tests it moved some heavy elements' by next to nothing, and Bi's in Bi₂Se₃ by over half.", "We haven't compared a gradient at Pt with measurement, so the known error doesn't cover it."], "caution": "Some of these results are doubtful; see the notes after them.", "structure": {"cell": {"a": 9.758, "b": 5.52, "c": 7.879, "beta": 104.55}, "sites": [["Y", "8f", 0.1511, 0.1434, 0.1513], ["Pt", "8f", 0.1304, 0.3686, 0.4996], ["Ga", "4e", 0, 0.6652, 0.25]], "relaxed_in": "r²SCAN", "starting_structure": "a calculated one from the Alexandria database"}, "values": {"sites": {"Y": {"Vzz_1e21_V_per_m2": 4.98, "asymmetry": 0.67}, "Pt": {"Vzz_1e21_V_per_m2": 32.6, "asymmetry": 0.47, "Vzz_axis": "at 84° to its shortest bond (to Ga)"}, "Ga": {"Vzz_1e21_V_per_m2": -3.54, "asymmetry": 0.12, "isotope": "69Ga", "quadrupole_coupling_size_MHz": 14.7, "highest_NQR_line_MHz": 7.34}}}, "ground_state": {"method": "r²SCAN", "program": "dft", "energy_above_hull_meV_per_atom": 66, "magnetic_order": "none"}, "notes_on_the_results": {"notes": ["By Löwdin's projections in the DFT code, Pt's d orbitals hold 8.99 electrons, and dxy + dx²−y² − (dxz + dyz)/2 − dz² is −0.07, with z along the axis of Vzz. These counts move charge from anions to cations, so they compare only between sites with like neighbours, and to about 0.03 electron. A positive imbalance makes Vzz more positive, but uneven p orbitals, which aren't counted, often outweigh it.", "The gradient at Pt is what is left of large parts that cancel.", "At Y and Ga, a coarser mesh of k-points may change the gradient by up to a quarter, or by 0.04 × 10²¹ V/m² where it is small."]}, "run_times": {"this_property": ["r²SCAN single point with electric field gradients (10 atoms, 1,920 k-points): 74 s on 16 vCPUs (Intel Xeon).", "r²SCAN single point with electric field gradients on a coarser k-mesh as a check (10 atoms, 1,008 k-points): 2.0 min on 4 vCPUs (Intel Xeon).", "r²SCAN single point (10 atoms, 450 k-points): 18 s on 16 vCPUs (AMD EPYC).", "Together these used 32 vCPU-minutes."]}}